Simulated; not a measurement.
{"formula": "CoRh5Ga4", "space_group": "P4/mmm", "property": "plasma frequency and Fermi velocity", "method": {"name": "r²SCAN", "program": "The DFT code and BoltzTraP2 26.3.1", "known_error": "In our tests on 28 metals, its plasma frequencies missed the measured ones by 13% in the median and were mostly too high, most of all in the magnets Fe and FeSn, at 1.7 and 2.6 times the measured."}, "notes": ["BoltzTraP2 interpolated the bands from 207 irreducible k-points. The sums over the Fermi surface are at 300 K, without spin–orbit coupling. The plasma frequency is Drude's, unscreened. All electrons are taken to have one mean free path λ, which isn't calculated. Correlations that make electrons heavier are left out.", "These are the figures of the magnetic order that is given, and can change much with that order.", "The remaining notes are on the crystal's structure and ground state.", "r²SCAN puts the magnetic metals Cr, Fe and Co too low in energy beside many of their compounds, so one that has been made can seem unstable, most of all where that element is among its competing phases.", "r²SCAN can give a metal moments that are too large, or that the real one lacks, and can choose the wrong order."], "caution": "The crystal's structure or ground state is in some doubt; see the notes after the results.", "values": {"plasma_frequency_eV": 2.9, "rms_fermi_velocity_1e5_m_per_s": 4.28, "resistivity_times_mean_free_path_1e-16_ohm_m2": 28.7, "lowest_plasma_frequency_eV": 2.08, "highest_plasma_frequency_eV": 3.24, "resistivity_times_mean_free_path_along_best_axis_1e-16_ohm_m2": 24.5, "resistivity_times_mean_free_path_along_worst_axis_1e-16_ohm_m2": 43.5}, "structure": {"cell": {"a": 2.998, "c": 14.923}, "sites": [["Co", "1a", 0, 0, 0], ["Rh", "1d", 0.5, 0.5, 0.5], ["Rh", "2h", 0.5, 0.5, 0.101], ["Rh", "2h", 0.5, 0.5, 0.3005], ["Ga", "2g", 0, 0, 0.1947], ["Ga", "2g", 0, 0, 0.3987]], "relaxed_in": "r²SCAN", "starting_structure": "a calculated one from the Alexandria database"}, "ground_state": {"method": "r²SCAN", "program": "dft", "energy_above_hull_meV_per_atom": 35, "magnetic_order": "antiferromagnetic", "kind_of_order_is_decided_in_this_method": false}, "notes_on_the_results": {"notes": ["The plasma frequency is 3.24 eV in the ab plane and 2.08 along c, with a root mean square of 2.90. On their own k-mesh, these sums have 0.24 states per eV and atom at the Fermi level.", "The resistivity times λ is 24.5 × 10⁻¹⁶ Ω m² in the ab plane and 43.5 along c, with a harmonic mean of 28.7.", "The remaining notes are on the crystal's structure and ground state.", "The magnetic order is undecided, since the lowest states are too close to rank with confidence."]}, "run_times": {"this_property": ["r²SCAN single point with band energies, 5 runs (20 atoms, 324 k-points, spin-polarised): from 37 s (bands at 40 k-points) to 2.2 min (bands at 320 k-points) on 16 vCPUs (AMD EPYC), summing to 6.6 min.", "BoltzTraP2, band interpolation and Boltzmann transport, 3 runs (20 atoms): from 6 s (36 bands, 40 irreducible k-points) to 9 s (38 bands, 207 irreducible k-points) on 4 vCPUs (AMD EPYC), summing to 22 s.", "Together these used 1.8 vCPU-hours."]}}